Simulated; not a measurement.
{"material": "amorphous C₆₁H₂₆Si₁₃ at 2.072 g/cm³", "nominal_atomic_percent": {"C": 61.0, "H": 26.0, "Si": 13.0}, "how_its_cells_were_made": "Learned potentials (NEPs) cooled 6 melts of about 123 atoms (starting temperature 3600 to 4000 K) at 8.6 to 140 K/ps, at the stated density. Of several coolings of each, the amorphous one of lowest energy was annealed by the learned potential PET-MAD. The amorphous ones were 6 from NEP89. VASP, in r²SCAN+rVV10 without spin, then relaxed each glass's atoms at 0 K. Springs hindered gas molecules from forming while it was hot. The density is an input. So fast a quench leaves far more dangling bonds than a real film has, and the composition may really crystallise or unmix.", "cell": "Number 2 of 6. One cell's values scatter about the glass's.", "atoms_in_the_cell": {"C": 75, "H": 32, "Si": 16}, "structure": {"method": "A learned potential's quench, last relaxed in r²SCAN+rVV10 by our DFT code.", "cubic_cell_side_angstrom": 10.347, "positions_angstrom": {"C": [[8.79, 0.98, 6.86], [6.86, 10.17, 7.74], [8.51, 5.59, 5.74], [5.0, 1.19, 0.7], [5.77, 10.13, 8.55], [7.55, 2.16, 8.59], [3.69, 0.87, 1.28], [9.05, 6.84, 5.76], [7.22, 4.18, 0.64], [9.06, 5.7, 0.15], [5.94, 6.96, 3.59], [1.44, 0.47, 3.6], [3.56, 7.31, 4.15], [9.65, 7.36, 1.87], [4.11, 5.18, 1.0], [2.85, 10.25, 7.95], [7.28, 4.07, 4.3], [8.09, 2.97, 4.77], [10.25, 3.07, 7.94], [9.8, 4.5, 7.62], [7.69, 0.99, 7.68], [8.93, 3.18, 5.87], [7.67, 6.0, 2.14], [2.24, 2.6, 10.22], [6.84, 7.06, 2.51], [8.97, 10.25, 5.94], [1.44, 3.8, 0.35], [0.28, 7.88, 0.99], [1.22, 4.17, 4.17], [0.94, 9.14, 1.37], [5.48, 7.38, 9.96], [1.47, 2.93, 7.8], [7.16, 4.65, 2.01], [2.35, 7.92, 3.91], [7.9, 1.72, 4.09], [2.63, 1.83, 1.05], [10.08, 6.16, 9.63], [7.38, 9.58, 1.84], [1.73, 1.91, 3.45], [1.49, 3.71, 1.84], [10.22, 5.71, 8.29], [1.97, 2.43, 2.17], [0.59, 6.56, 7.36], [9.67, 2.2, 6.71], [6.0, 2.53, 2.68], [3.08, 9.07, 8.89], [8.49, 8.0, 5.0], [9.09, 0.32, 0.32], [5.75, 2.36, 1.21], [7.44, 5.35, 4.83], [1.14, 4.6, 2.84], [8.2, 9.7, 0.62], [0.46, 7.29, 10.09], [6.66, 3.85, 3.0], [3.73, 10.07, 2.03], [6.69, 7.98, 0.21], [6.62, 8.29, 1.66], [3.34, 1.32, 8.38], [2.33, 2.28, 8.88], [8.85, 6.33, 1.4], [6.73, 0.04, 2.75], [6.22, 2.69, 9.18], [9.58, 1.28, 1.34], [6.39, 3.08, 0.27], [6.93, 1.4, 3.2], [8.21, 9.12, 5.88], [7.74, 8.68, 10.05], [9.12, 4.48, 6.4], [0.06, 7.05, 6.22], [7.14, 8.96, 6.89], [1.45, 2.83, 4.5], [5.55, 6.51, 5.94], [6.4, 6.35, 4.75], [4.75, 7.74, 3.53], [8.11, 4.74, 10.11]], "H": [[8.57, 0.92, 4.33], [2.85, 9.28, 9.93], [2.85, 5.65, 6.31], [0.84, 5.61, 2.61], [9.93, 2.69, 8.91], [4.72, 7.57, 0.4], [1.77, 10.34, 7.8], [1.16, 7.76, 9.43], [9.77, 0.0, 5.24], [5.64, 0.32, 0.8], [1.9, 3.9, 7.54], [3.83, 4.14, 1.11], [8.16, 8.62, 9.06], [9.6, 0.26, 9.71], [1.33, 9.69, 0.5], [7.43, 8.09, 7.5], [4.05, 4.67, 4.39], [5.05, 2.45, 3.23], [1.83, 4.73, 10.28], [8.12, 4.39, 9.09], [8.83, 1.93, 1.77], [8.02, 2.98, 8.07], [3.26, 5.82, 1.28], [2.45, 8.26, 8.55], [0.4, 3.76, 0.03], [5.97, 6.03, 6.82], [3.42, 6.18, 8.92], [1.63, 6.79, 7.6], [4.91, 5.39, 1.7], [0.04, 1.88, 0.94], [8.16, 1.94, 9.47], [1.0, 4.88, 4.96]], "Si": [[9.4, 8.37, 3.42], [1.16, 2.0, 6.15], [10.3, 10.32, 2.5], [2.24, 9.34, 2.7], [4.13, 1.82, 6.69], [3.89, 5.85, 5.28], [3.74, 9.98, 6.16], [5.49, 3.38, 6.02], [4.65, 5.7, 9.63], [5.33, 3.95, 8.17], [4.83, 8.55, 8.65], [5.21, 9.21, 2.56], [1.64, 10.23, 5.34], [0.86, 8.1, 4.92], [5.0, 1.26, 9.21], [5.36, 8.32, 6.45]]}}, "density": {"method": "It's an input.", "g_per_cm3": 2.07}, "pressure": {"method": "The static pressure at that density, in r²SCAN+rVV10 by our DFT code.", "known_error": "It was within 1.5 GPa of VASP's in 19 films. It depends on the quench, and isn't a prediction of a deposited film's stress.", "gpa": 5.6}, "thermal_conductivity": {"method": "Calculated by the harmonic theory of Allen and Feldman, in r²SCAN+rVV10 without spin, by our plane-wave PAW DFT code. That relaxed the cell's atoms again at its volume, to 0.003 eV/Å, and found its force constants by perturbation theory, at 500 eV and the k-point (¼, ¼, ¼). They were interpolated to 4×4×4 wavevectors. The long-ranged forces of the Born charges are left out in this cell, where the filled and empty levels at that k-point, which may be a defect's, lie within 0.5 eV, and the levels there are smeared by 0.05 eV. A mode's diffusivity sums its couplings to the others by the heat flux, and we gave that sum's delta function a Gaussian's standard deviation of 2.2 meV, which is four spacings of the lower half of the modes. The modes have Bose–Einstein statistics, and the structure is frozen at every temperature. Anharmonicity, the long free paths of sound waves, any electrons' heat and a film's interfaces are left out.", "known_error": "It failed its check, and can read far too low. For 17 films of silicon nitride, silicon and carbon at room temperature, it gave a median 0.7 of the measured value, and 0.4 to 1.0 for eight in ten. It told them apart no better than one constant does. Hydrogenated silicon came out at a third of the measured value, and a bulk diamond-like carbon at under a tenth. Three carbon films read 0.8 to 1.5 at room temperature, and 0.4 to 0.9 at 100 K.", "at_300_k_w_per_m_k": 0.918, "along_x_y_and_z_at_300_k_w_per_m_k": [0.742, 1.03, 0.985], "by_temperature_w_per_m_k": {"100 K": 0.344, "150 K": 0.535, "200 K": 0.693, "250 K": 0.819, "300 K": 0.918, "400 K": 1.06, "500 K": 1.15, "600 K": 1.2}}, "run_times": ["r²SCAN+rVV10 relaxation, perturbation theory and Allen–Feldman sums in our DFT code (123 atoms): 593 s on 16 vCPUs (AMD EPYC)."]}